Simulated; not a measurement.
{"formula": "C11H10ClCuN3O2", "space_group": "P-1", "property": "relaxed structure and formation energy", "method": {"name": "r²SCAN+rVV10", "program": "dft", "known_error": "On molecular and organic crystals with hydrogen in our tests, none with a Hubbard U, it put 14 formation energies 0.1 eV per atom below their measured enthalpies, and made volumes 5% too small, on average. Its competing phases and elements may have used any of our builds. Put on one zero, their energies agreed within 0.13 meV per atom in nine of ten, but about one magnetic run in fifty ended in another state."}, "notes": ["The hull is built from a list of measured and predicted phases of these elements, in the same method. Most of those were relaxed by a learned potential and then loosely by DFT, which in a few left the potential's cell as it was.", "In our tests the cohesive energies of 22 transition metals missed by 0.4 eV per atom on average, and a compound carries its elements' errors in proportion.", "The formation energy leaves out zero-point energy, which matters with so much hydrogen, and in our tests those of compounds rich in N–H bonds lay 0.06 to 0.19 eV per atom below their measured enthalpies.", "The cohesive energy is relative to free atoms, and not to free molecules.", "An organic compound can lie far above the hull and still keep, since its bonds change only over high barriers.", "The groups are judged by their atoms' distances, and leave out bonds to metals.", "A label such as C1 counts that element's sites, in the structure's order.", "The formation energy is relative to fcc Cu, graphite, O₂ molecules, N₂ molecules, H₂ molecules and Cl₂ molecules.", "Our list of phases has no other structure of this formula, so none was compared.", "r²SCAN binds monovalent Cu in oxides too weakly against divalent Cu and the metal, by about 0.1 eV for each Cu atom in our test against measurement. So it makes Cu₂O unstable against CuO and Cu, though the real one is stable. r²SCAN binds monovalent Cu in halides too weakly against divalent Cu and the metal, by 0.3 to 0.5 eV for each Cu atom in our tests against measurement. So it makes the real CuCl, CuBr and CuI unstable, and halides with less Cu too stable.", "Without a U, the gap in r²SCAN+rVV10 of a compound with moments on an open d shell can be several times too narrow.", "r²SCAN+rVV10 can choose the wrong magnetic order, or give one to a crystal that really has none."], "caution": "Some of these results are doubtful; see the notes after them.", "structure": {"cell": {"a": 6.991, "b": 8.94, "c": 9.655, "alpha": 72.07, "beta": 82.18, "gamma": 74.12}, "sites": [["Cu", "2i", 0.1464, 0.1932, 0.2803], ["C", "2i", 0.0105, 0.2875, 0.538], ["C", "2i", 0.0132, 0.7147, 0.3178], ["C", "2i", 0.0825, 0.1451, 0.7845], ["C", "2i", 0.0936, 0.6385, 0.8917], ["C", "2i", 0.1979, 0.0161, 0.7384], ["C", "2i", 0.2165, 0.0274, 0.5889], ["C", "2i", 0.356, 0.9343, 0.1653], ["C", "2i", 0.3766, 0.8639, 0.4157], ["C", "2i", 0.4595, 0.3303, 0.7143], ["C", "2i", 0.4692, 0.7849, 0.1569], ["C", "2i", 0.4949, 0.709, 0.4151], ["O", "2i", 0.0445, 0.2513, 0.075], ["O", "2i", 0.1016, 0.6223, 0.7652], ["N", "2i", 0.1228, 0.1614, 0.4908], ["N", "2i", 0.3093, 0.9748, 0.2919], ["N", "2i", 0.3346, 0.8963, 0.5479], ["H", "2i", 0.0609, 0.6085, 0.5467], ["H", "2i", 0.0658, 0.1404, 0.8988], ["H", "2i", 0.1056, 0.6108, 0.2853], ["H", "2i", 0.2038, 0.5584, 0.9704], ["H", "2i", 0.277, 0.9056, 0.8132], ["H", "2i", 0.2974, 0.0294, 0.0698], ["H", "2i", 0.3678, 0.4485, 0.7175], ["H", "2i", 0.4065, 0.805, 0.6326], ["H", "2i", 0.4516, 0.375, 0.4821], ["H", "2i", 0.5016, 0.7573, 0.0531], ["Cl", "2i", 0.3958, 0.3556, 0.2021]], "relaxed_in": "r²SCAN+rVV10", "before_relaxation": {"source": "a measured one from the Crystallography Open Database", "space_group": "P-1", "cell": {"a": 7.269, "b": 9.094, "c": 9.78, "alpha": 74.54, "beta": 84.6, "gamma": 72.68}, "sites": [["Cu", "2i", 0.1456, 0.1919, 0.2748], ["C", "2i", 0.0071, 0.2886, 0.5291], ["C", "2i", 0.0152, 0.7111, 0.3303], ["C", "2i", 0.0834, 0.1541, 0.769], ["C", "2i", 0.0941, 0.6489, 0.8952], ["C", "2i", 0.2, 0.0254, 0.724], ["C", "2i", 0.2163, 0.0333, 0.5784], ["C", "2i", 0.3548, 0.9274, 0.1649], ["C", "2i", 0.3771, 0.8652, 0.4091], ["C", "2i", 0.4604, 0.3306, 0.7171], ["C", "2i", 0.4675, 0.7795, 0.1578], ["C", "2i", 0.4957, 0.7116, 0.4091], ["O", "2i", 0.0348, 0.238, 0.0754], ["O", "2i", 0.0983, 0.6238, 0.7754], ["N", "2i", 0.121, 0.1627, 0.4822], ["N", "2i", 0.3079, 0.9722, 0.2884], ["N", "2i", 0.3357, 0.901, 0.5387], ["H", "2i", 0.069, 0.629, 0.539], ["H", "2i", 0.0715, 0.1415, 0.8705], ["H", "2i", 0.1003, 0.6239, 0.2983], ["H", "2i", 0.1855, 0.574, 0.9815], ["H", "2i", 0.2701, 0.9338, 0.7918], ["H", "2i", 0.3083, 0.0049, 0.079], ["H", "2i", 0.3875, 0.431, 0.7105], ["H", "2i", 0.4105, 0.8353, 0.6054], ["H", "2i", 0.4585, 0.36, 0.499], ["H", "2i", 0.4945, 0.757, 0.0765], ["Cl", "2i", 0.3848, 0.3416, 0.2108]]}}, "values": {"formation_energy_eV_per_atom": -0.215, "energy_above_hull_meV_per_atom": 224, "cohesive_energy_eV_per_atom": 4.99, "band_gap_eV": 1.34, "gap_is_direct": false, "least_direct_gap_eV": 1.36, "density_g_per_cm3": 1.9, "volume_Å3_per_atom": 9.84, "magnetic_order": "ferromagnetic", "kind_of_order_is_decided_in_this_method": false, "net_moment_μB_per_formula_unit": 1.0, "covalent_groups_of_non_metals_per_formula_unit": {"C10H9N3": 1, "CHO2": 1}, "dimensions_of_bonding": 0, "is_polar": false, "nearest_neighbours_Å": {"N–H": 1.03, "C–H": 1.08, "C–O": 1.26, "C–N": 1.34, "Cu–N": 1.95, "H–Cl": 2.15}, "neighbours": {"Cu": "2 N at 1.95 Å, 2 O at 2.03 and 2.06 Å and 1 Cl at 2.46 Å [distorted CuN₂O₂Cl square pyramid]", "C1 and C7": "1 H at 1.08 Å, 1 N at 1.35 Å and 1 C at 1.37 Å (N–C–C 123°)", "C2, C3, C5, C9, C10 and C11": "1 H at 1.08 Å and 2 C at 1.37 to 1.41 Å (C–C–C 118 to 120°)", "C4": "1 H at 1.10 Å and 2 O at 1.26 and 1.27 Å (O–C–O 118°)", "C6 and C8": "2 N at 1.34 to 1.37 Å and 1 C at 1.41 Å", "O1 and O2": "1 C at 1.26 to 1.27 Å and 1 Cu at 2.03 to 2.06 Å (C–O–Cu 88 to 90°)", "N1 and N2": "2 C at 1.34 to 1.35 Å (119° apart) and 1 Cu at 1.95 Å", "N3": "1 H at 1.03 Å and 2 C at 1.37 Å (C–N–C 132°)", "H1, H2, H3, H4, H5, H6, H7, H9 and H10": "1 C at 1.08 to 1.10 Å", "H8": "1 N at 1.03 Å, facing 1 Cl at 2.15 Å (N–H···Cl 168°)", "Cl": "1 H at 2.15 Å (bonded to another atom) and 1 Cu at 2.46 Å"}, "shortest_distances_of_other_pairs_Å": {"Cu–C": 2.38}, "lowest_mixture_of_other_formulas": [{"formula": "NH4CH2O2N", "space_group": "Ibam", "share_of_atoms": 0.393, "formation_energy_eV_per_atom": -0.731, "structure_is_from": "the Materials Project"}, {"formula": "C", "share_of_atoms": 0.357}, {"formula": "NH4Cl", "space_group": "P-43m", "share_of_atoms": 0.214, "formation_energy_eV_per_atom": -0.706, "structure_is_from": "the Materials Project"}, {"formula": "Cu", "share_of_atoms": 0.036}], "energy_above_that_mixture_meV_per_atom": 224}, "measured": ["Measured at an unlisted temperature: a = 7.269 Å, b = 9.094 Å, c = 9.780 Å, α = 74.54°, β = 84.60° and γ = 72.68° (Acta Crystallographica B, 2005; COD 2100128). The relaxed volume is 7.3% smaller. In the measured cell, the relaxed fractional coordinates put every atom but H within 0.17 Å of its measured place, and every H within 0.34 Å. A measured place of H is often rough, above all where it was found with X-rays, which hardly see H and put it too near the atom that it is bonded to."], "notes_on_the_results": {"notes": ["DFT reaches this structure both by itself and after a learned potential has taken the relaxation's first steps. No distortion of lower symmetry was looked for, except any that an order of spins or orbitals brings, so the crystal may be unstable against one.", "The lowest orders that were compared lie within 1 meV per magnetic atom of each other, so in this method the crystal would order only below about 10 K, if at all, unless other pairs of spins couple more strongly.", "Its volume ends 7% smaller than in the measured structure from which it began. The calculation leaves out thermal and zero-point expansion.", "The strongest bonds, judged by their lengths, form separate CuC₁₁O₂N₃H₁₀Cl groups, and the shortest contact between those is H–Cl at 2.15 Å. Between atoms other than H it is N–Cl at 3.17 Å.", "The magnetic order is undecided, since the lowest states are too close to rank with confidence.", "The gap depends on the order: in r²SCAN+rVV10 and on the same k-points, another state, with opposed spins and no net moment, has a gap that is 0.07 eV wider.", "The band gap is indirect, from the zone-boundary point k = (0.5, 0.5, 0) to the zone-boundary point k = (0.5, 0, 0.5). Both edges of the gap belong to the minority spin. The least direct gap within one spin lies at the zone-boundary point k = (0.5, 0.5, 0). Here k is in the reciprocal axes of the conventional cell."]}, "run_times": {"relaxation_and_ground_state": ["The learned potential PET-MAD, first guess at the structure, which DFT may not use (56 atoms): 43 s on 4 vCPUs (AMD EPYC).", "r²SCAN+rVV10 single point, 25 runs: from 7 s (56 atoms, 12 k-points, light settings) to 21 s (112 atoms, 8 k-points, spin-polarised, light settings) on 16 vCPUs, summing to 5.9 min.", "r²SCAN+rVV10 relaxation, 6 runs (56 atoms, spin-polarised): from 14 s (12 k-points, 2 steps) to 92 s (80 k-points, 2 steps) on 16 vCPUs, summing to 4.7 min.", "r²SCAN+rVV10 single point with band energies, 2 runs (56 atoms, 80 k-points, spin-polarised): 54 s (bands at 55 k-points) and 55 s (bands at 14 k-points) on 16 vCPUs (AMD EPYC).", "Together these used 3.4 vCPU-hours."]}}